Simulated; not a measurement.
{"formula": "ZrP2S6", "space_group": "P4_2/m", "property": "relaxed structure and formation energy", "method": {"name": "r²SCAN", "program": "dft", "known_error": "On compounds other than oxides and halides in our tests, it missed measured formation enthalpies by 0.06 eV per atom and volumes by 1.6% on average. Its competing phases and elements may have used any of our builds. Put on one zero, their energies agreed within 0.13 meV per atom in nine of ten, but about one magnetic run in fifty ended in another state."}, "notes": ["A learned potential took the relaxation's first steps, and DFT finished it. No distortion of lower symmetry was looked for, except any that an order of spins or orbitals brings, so the crystal may be unstable against one.", "The hull is built from a list of measured and predicted phases of these elements, in the same method. Most of those were relaxed by a learned potential and then loosely by DFT, which in a few left the potential's cell as it was.", "In our tests the cohesive energies of 22 transition metals missed by 0.4 eV per atom on average, and a compound carries its elements' errors in proportion.", "A label such as S1 counts that element's sites, in the structure's order.", "The gap in r²SCAN is typically 20 to 30% too narrow, by our tests."], "structure": {"cell": {"a": 6.8, "c": 9.548}, "sites": [["Zr", "2e", 0, 0, 0.25], ["P", "4j", 0.0554, 0.3431, 0], ["S", "4j", 0.1807, 0.8405, 0], ["S", "8k", 0.207, 0.3066, 0.1791]], "relaxed_in": "r²SCAN", "before_relaxation": {"source": "a calculated one from the Materials Project", "space_group": "P4_2/m", "cell": {"a": 6.791, "c": 9.54}, "sites": [["Zr", "2e", 0, 0, 0.25], ["P", "4j", 0.0553, 0.3433, 0], ["S", "4j", 0.1806, 0.8397, 0], ["S", "8k", 0.207, 0.3069, 0.1786]]}}, "values": {"formation_energy_eV_per_atom": -0.799, "energy_above_hull_meV_per_atom": 0, "cohesive_energy_eV_per_atom": 4.15, "band_gap_eV": 1.9, "gap_is_direct": false, "least_direct_gap_eV": 2.23, "density_g_per_cm3": 2.6, "volume_Å3_per_atom": 24.53, "magnetic_order": "none", "dimensions_of_bonding": 3, "is_polar": false, "nearest_neighbours_Å": {"P–S": 2.01, "Zr–S": 2.61}, "neighbours": {"Zr": "8 S (4 at 2.61 and 4 at 2.90 Å) [distorted ZrS₈ triangular dodecahedron]", "P": "3 S (2 at 2.01 and 1 at 2.03 Å) and 1 P at 2.26 Å", "S1": "1 P at 2.03 Å and 2 Zr at 2.90 Å", "S2": "1 P at 2.01 Å and 1 Zr at 2.61 Å (P–S–Zr 92°)"}, "lowest_mixture_of_other_formulas": [{"formula": "ZrP2S7", "space_group": "Fddd", "share_of_atoms": 0.889, "formation_energy_eV_per_atom": -0.748, "structure_is_from": "the Materials Project"}, {"formula": "ZrS2", "space_group": "P-3m1", "share_of_atoms": 0.067, "formation_energy_eV_per_atom": -1.793, "structure_is_from": "the Materials Project"}, {"formula": "P", "share_of_atoms": 0.044}], "energy_above_that_mixture_meV_per_atom": -15}, "notes_on_the_results": {"notes": ["Through its 8 S, Zr shares edges with 2 Zr and 4 P. Through its 3 S, P shares edges with 2 Zr.", "The formation energy is relative to ω-Zr (lower in r²SCAN than its usual form), black P (measured enthalpies usually start from red P or else from white P, which lies higher) and orthorhombic S₈.", "Another structure of this formula, one built by analogy with a form of HfP₂S₆, in space group Fdd2, lies 1 meV per atom below the crystal, which counts as a tie, and its volume is about 15% larger.", "The relaxed crystal is itself among the listed phases, one from the Materials Project, and the Materials Project or the COD lists a sample in its space group.", "No moments survive from a start with parallel spins.", "The band gap is indirect, from Γ to M. The least direct gap lies at a point near k = (0.33, 0, 0). Here k is in the reciprocal axes of the conventional cell."]}, "run_times": {"relaxation_and_ground_state": ["r²SCAN single point, 2 runs (18 atoms): 13 s (96 k-points) and 15 s (36 k-points, spin-polarised) on 4 vCPUs (AMD EPYC).", "r²SCAN relaxation (18 atoms, 36 k-points, 6 steps): 8 s on 16 vCPUs (AMD EPYC).", "r²SCAN single point with band energies, 2 runs (18 atoms, 36 k-points): 7 s (bands at 22 k-points) and 9 s (bands at 36 k-points) on 16 vCPUs (AMD EPYC).", "Together these used 8.3 vCPU-minutes."]}}